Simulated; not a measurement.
{"series": "Core levels after adsorption of the silanes on bare Cu(111)", "what_changes": "the number of Si", "about": "These values are gathered from the members' own records, and the series may have further members that aren't given here. A pair of members is compared in the methods that have both. The methods disagree on it if two put it in opposite orders, each by more than any stated margin, and it's otherwise too close to tell if one is within that margin. Signs are counted likewise. A percentage is null where the mean size is within the margin. Agreement between methods doesn't show that they're right.", "quantities": [{"quantity": "Si 2p3/2 binding energy from the Fermi level, in eV", "methods_and_checks": ["Plane-wave PAW DFT in VASP 6.6.1, as the difference of total energies with and without a core hole, corrected on a surface for the hole's periodic images. Each functional takes the same structure, which r²SCAN+rVV10 in our DFT code relaxed, mostly from a learned potential's proposal. Each element's binding energies are tied to one measured line, so the functionals' agreement on their size shows little, and it's their changes between members that test them. The runs have a frozen core, and on our test molecules r²SCAN's 2p shifts of Al, Si, P and S were on average 6 to 7% larger than all-electron PySCF's, by up to 0.6 eV, and some metals' were off by as large a share or more. A small shift whose initial- and final-state parts nearly cancel can be off by a larger one. A member with unlike atoms of an element gives the sort that its note names. Unless the quantity names an element, that atom can be of another element from one member to the next, as the one that binds comes first. Outside metals each face has its own zero, its vacuum level, so a change of binding energy between faces includes that of their potentials, and spectra wouldn't show it as it stands. Members can differ in their site and coverage, and their own records have the known errors."], "members": [{"member": "SiH4", "note": "2p3/2 of Si in SiH4, bonded to 4 H, and to 2 Cu of the surface; its sort is unchecked against measurements", "r²SCAN": 100.1, "RPBE": 100.13, "PBEsol": 100.12}, {"member": "Si2H6", "note": "2p3/2 of Si in Si2H6, bonded to 3 H, and to 3 Cu of the surface; its own record has a doubt; its sort is unchecked against measurements", "r²SCAN": 100.02, "RPBE": 100.05, "PBEsol": 100.06}, {"member": "Si3H8", "note": "2p3/2 of Si in Si3H8, bonded to 2 H, and to 3 Cu of the surface; its own record has a doubt; its sort is unchecked against measurements", "r²SCAN": 99.68, "RPBE": 99.74, "PBEsol": 99.8}], "agreement": {"margin": 0.1, "all methods": {"on_each_member's_sign": {"agree": 3, "disagree": 0}, "on_each_pair's_order": {"agree": 2, "disagree": 0, "too_close_to_tell": 1}}, "RPBE against r²SCAN": {"on_each_member's_sign": {"agree": 3, "disagree": 0}, "on_each_pair's_order": {"agree": 2, "disagree": 0, "too_close_to_tell": 1}, "mean_difference": 0.04, "mean_absolute_difference_as_percent_of_the_mean_size": 0.0, "mean_absolute_difference_in_changes_between_members_as_percent_of_their_mean_size": 7.1}, "PBEsol against r²SCAN": {"on_each_member's_sign": {"agree": 3, "disagree": 0}, "on_each_pair's_order": {"agree": 2, "disagree": 0, "too_close_to_tell": 1}, "mean_difference": 0.06, "mean_absolute_difference_as_percent_of_the_mean_size": 0.1, "mean_absolute_difference_in_changes_between_members_as_percent_of_their_mean_size": 23.8}}}, {"quantity": "shift of the named atom's line from the free molecule's, in eV", "methods_and_checks": ["Plane-wave PAW DFT in VASP 6.6.1, as the difference of total energies with and without a core hole, corrected on a surface for the hole's periodic images. Each functional takes the same structure, which r²SCAN+rVV10 in our DFT code relaxed, mostly from a learned potential's proposal. Each element's binding energies are tied to one measured line, so the functionals' agreement on their size shows little, and it's their changes between members that test them. The runs have a frozen core, and on our test molecules r²SCAN's 2p shifts of Al, Si, P and S were on average 6 to 7% larger than all-electron PySCF's, by up to 0.6 eV, and some metals' were off by as large a share or more. A small shift whose initial- and final-state parts nearly cancel can be off by a larger one. A member with unlike atoms of an element gives the sort that its note names. Unless the quantity names an element, that atom can be of another element from one member to the next, as the one that binds comes first. Outside metals each face has its own zero, its vacuum level, so a change of binding energy between faces includes that of their potentials, and spectra wouldn't show it as it stands. Members can differ in their site and coverage, and their own records have the known errors."], "members": [{"member": "SiH4", "note": "2p3/2 of Si in SiH4, bonded to 4 H, and to 2 Cu of the surface; counted from free SiH4's Si bonded to 4 H; its sort is unchecked against measurements", "r²SCAN": -2.14, "RPBE": -2.36, "PBEsol": -2.06}, {"member": "Si2H6", "note": "2p3/2 of Si in Si2H6, bonded to 3 H, and to 3 Cu of the surface; counted from free Si2H6's Si bonded to 3 H and Si; its own record has a doubt; its sort is unchecked against measurements", "r²SCAN": -1.71, "RPBE": -1.92, "PBEsol": -1.64}, {"member": "Si3H8", "note": "2p3/2 of Si in Si3H8, bonded to 2 H, and to 3 Cu of the surface; counted from free Si3H8's Si bonded to 2 H and 2 Si; its own record has a doubt; its sort is unchecked against measurements", "r²SCAN": -1.64, "RPBE": -1.82, "PBEsol": -1.53}], "agreement": {"margin": 0.1, "all methods": {"on_each_member's_sign": {"agree": 3, "disagree": 0}, "on_each_pair's_order": {"agree": 2, "disagree": 0, "too_close_to_tell": 1}}, "RPBE against r²SCAN": {"on_each_member's_sign": {"agree": 3, "disagree": 0}, "on_each_pair's_order": {"agree": 2, "disagree": 0, "too_close_to_tell": 1}, "mean_difference": -0.203, "mean_absolute_difference_as_percent_of_the_mean_size": 11.1, "mean_absolute_difference_in_changes_between_members_as_percent_of_their_mean_size": 8.0}, "PBEsol against r²SCAN": {"on_each_member's_sign": {"agree": 3, "disagree": 0}, "on_each_pair's_order": {"agree": 2, "disagree": 0, "too_close_to_tell": 1}, "mean_difference": 0.0867, "mean_absolute_difference_as_percent_of_the_mean_size": 4.7, "mean_absolute_difference_in_changes_between_members_as_percent_of_their_mean_size": 8.0}}}, {"quantity": "shift from the substrate's own line, of a surface atom that the species has changed, in eV", "methods_and_checks": ["Plane-wave PAW DFT in VASP 6.6.1, as the difference of total energies with and without a core hole, corrected on a surface for the hole's periodic images. Each functional takes the same structure, which r²SCAN+rVV10 in our DFT code relaxed, mostly from a learned potential's proposal. Each element's binding energies are tied to one measured line, so the functionals' agreement on their size shows little, and it's their changes between members that test them. The runs have a frozen core, and on our test molecules r²SCAN's 2p shifts of Al, Si, P and S were on average 6 to 7% larger than all-electron PySCF's, by up to 0.6 eV, and some metals' were off by as large a share or more. A small shift whose initial- and final-state parts nearly cancel can be off by a larger one. A member with unlike atoms of an element gives the sort that its note names. Unless the quantity names an element, that atom can be of another element from one member to the next, as the one that binds comes first. Outside metals each face has its own zero, its vacuum level, so a change of binding energy between faces includes that of their potentials, and spectra wouldn't show it as it stands. Members can differ in their site and coverage, and their own records have the known errors."], "members": [{"member": "SiH4", "note": "2p3/2 of surface Cu bonded to H and 9 Cu, and to Si of the species; its sort is unchecked against measurements", "r²SCAN": 0.53, "RPBE": 0.52, "PBEsol": 0.54}, {"member": "Si2H6", "note": "2p3/2 of surface Cu bonded to 9 Cu, and to 2 Si of the species; its own record has a doubt; its sort is unchecked against measurements", "r²SCAN": 0.7, "RPBE": 0.69, "PBEsol": 0.69}, {"member": "Si3H8", "note": "2p3/2 of surface Cu bonded to 9 Cu, and to 2 Si of the species; its own record has a doubt; its sort is unchecked against measurements", "r²SCAN": 0.62, "RPBE": 0.62, "PBEsol": 0.62}], "agreement": {"margin": 0.1, "all methods": {"on_each_member's_sign": {"agree": 3, "disagree": 0}, "on_each_pair's_order": {"agree": 1, "disagree": 0, "too_close_to_tell": 2}}, "RPBE against r²SCAN": {"on_each_member's_sign": {"agree": 3, "disagree": 0}, "on_each_pair's_order": {"agree": 1, "disagree": 0, "too_close_to_tell": 2}, "mean_difference": -0.00667, "mean_absolute_difference_as_percent_of_the_mean_size": 1.1, "mean_absolute_difference_in_changes_between_members_as_percent_of_their_mean_size": 5.9}, "PBEsol against r²SCAN": {"on_each_member's_sign": {"agree": 3, "disagree": 0}, "on_each_pair's_order": {"agree": 1, "disagree": 0, "too_close_to_tell": 2}, "mean_difference": 0.0, "mean_absolute_difference_as_percent_of_the_mean_size": 1.1, "mean_absolute_difference_in_changes_between_members_as_percent_of_their_mean_size": 11.8}}}]}